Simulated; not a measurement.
{"formula": "PdN2", "space_group": "Pa-3", "property": "effective masses", "method": {"name": "HSE06 without phonons, as the bare bands' conductivity masses, averaged over each edge's carriers at 300 K", "program": "dft", "known_error": "Our tests don't cover masses that fail their checks, or that are from a gap under 0.1 eV."}, "caution": "The crystal's structure or ground state is in some doubt; see the notes after the results.", "values": {"electron_mass_mₑ": null, "hole_mass_mₑ": null}, "structure": {"cell": {"a": 5.03}, "sites": [["Pd", "4a", 0, 0, 0], ["N", "8c", 0.4304, 0.4304, 0.4304]], "relaxed_in": "r²SCAN", "starting_structure": "a calculated one from the Materials Cloud three-dimensional crystals database, as copied in the data set Massive Atomic Diversity"}, "ground_state": {"method": "r²SCAN", "program": "dft", "energy_above_hull_meV_per_atom": 433, "magnetic_order": "none"}, "notes_on_the_results": {"notes": ["The electrons' masses in HSE06 aren't settled, since a k-mesh that is fine enough for these valleys would pass the 2,500 k-points at which we stop.", "The holes' masses in HSE06 aren't settled, since a k-mesh that is fine enough for these valleys would pass the 2,500 k-points at which we stop.", "The remaining notes are on the crystal's structure and ground state.", "Another structure of this formula, one from the Materials Project in space group Immm, lies 69 meV per atom below the crystal.", "The ground state's bands, in r²SCAN, touch or overlap only slightly, and that functional can close a real gap."]}, "run_times": {"this_property": ["HSE06 single point with band energies, 4 runs (12 atoms, 108 k-points): from 16 s (bands at 13 k-points) to 33 s (bands at 14 k-points) on 16 vCPUs (AMD EPYC), summing to 88 s.", "HSE06 single point (12 atoms, 108 k-points): 15 s on 16 vCPUs (AMD EPYC).", "r²SCAN single point with band energies, 2 runs (12 atoms, 54 k-points, bands at 69 k-points): 8 to 9 s each on 4 vCPUs (AMD EPYC).", "HSE06+SOC single point with band energies, 271 runs (12 atoms, 54 k-points): from 81 s (bands at 11 k-points) to 4.3 min (bands at 13 k-points) on 16 vCPUs, summing to 9.1 h.", "Together these used 146 vCPU-hours."]}}